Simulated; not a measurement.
{"formula": "Ca2IrC", "space_group": "P4/mmm", "property": "Mössbauer parameters", "of": {"nucleus": "193Ir"}, "method": {"name": "r²SCAN", "program": "dft", "known_error": "These runs use the DFT code's usual PAW data, as the ground state did."}, "notes": ["The hyperfine field rests on the calculated magnetic order, leaves out its orbital and dipolar parts, which can be as large, and isn't given as a value. It has hardly been tested at this nucleus, and may be several times off.", "Spin–orbit coupling is left out, which can move the gradients at and beside Ir. In our tests it moved some heavy elements' by next to nothing, and Bi's in Bi₂Se₃ by over half.", "The gradients are those of the magnetic state, whose order, uneven filling of the orbitals or slight distortion can give a site a gradient or an asymmetry that the structure's symmetry forbids."], "caution": "The crystal's structure or ground state is in some doubt; see the notes after the results.", "values": {"sites": {"Ir": {"isomer_shift_mm_per_s": 1.82, "quadrupole_splitting_mm_per_s": -13.69, "Vzz_1e21_V_per_m2": -88.8, "asymmetry": 0, "Vzz_axis": "along c (towards a neighbouring C)", "contact_hyperfine_field_T": null}}}, "structure": {"cell": {"a": 5.111, "c": 3.817}, "sites": [["Ca", "2e", 0, 0.5, 0.5], ["Ir", "1a", 0, 0, 0], ["C", "1b", 0, 0, 0.5]], "relaxed_in": "r²SCAN", "starting_structure": "a calculated one from the Alexandria database"}, "ground_state": {"method": "r²SCAN", "program": "dft", "energy_above_hull_meV_per_atom": 49, "magnetic_order": "ferromagnetic", "kind_of_order_is_decided_in_this_method": false}, "notes_on_the_results": {"notes": ["The parameters are for atoms at rest. Velocities are for the γ ray of 73 keV. The splitting has the sign of eQVzz, for the ground level's tabulated quadrupole moment Q of +751 mb (Stone, IAEA, INDC(NDS)-0833, 2021).", "At Ir the calculation gives a contact hyperfine field of +38.0 T, counted as positive along the crystal's net spin moment.", "By Löwdin's projections in the DFT code, Ir's d orbitals hold 7.90 electrons, and dxy + dx²−y² − (dxz + dyz)/2 − dz² is +0.76, with z along the axis of Vzz. These counts move charge from anions to cations, so they compare only between sites with like neighbours, and to about 0.03 electron. A positive imbalance makes Vzz more positive, but uneven p orbitals, which aren't counted, often outweigh it.", "The isomer shift is against Ir metal, from the density at the nucleus by a straight line that is fitted to the measured shifts of 7 sites. So few sites make the known error itself unsure, and five of them are complex ions, which we calculated in salts of our own choice.", "The remaining notes are on the crystal's structure and ground state.", "The magnetic order is undecided, since no order with opposed spins was tried. DFT often gives a metal weak moments that the real one lacks, so this one's may not be real."]}, "run_times": {"this_property": ["r²SCAN single point with electric field gradients (4 atoms, 9,680 k-points, spin-polarised): 2.3 min on 4 vCPUs (Intel Xeon).", "r²SCAN single point with electric field gradients on a coarser k-mesh as a check (4 atoms, 3,840 k-points, spin-polarised): 3.1 min on 4 vCPUs (Intel Xeon).", "r²SCAN single point (4 atoms, 1,944 k-points, spin-polarised): 83 s on 4 vCPUs (Intel Xeon).", "Together these used 27 vCPU-minutes."]}}